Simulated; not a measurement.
{"material": "amorphous Ba₃₉Al₃₅Si₂₆ oxide", "family": "silicate glasses and oxynitrides", "design": {"base": "Al", "second": "Si", "second_percent": 26, "third": "Ba", "third_percent": 39, "fourth": null, "fourth_percent": 0, "nitrogen": 0}, "nominal_atomic_percent": {"Al": 14.37, "Ba": 16.02, "O": 58.93, "Si": 10.68}, "method": "One cell of this glass, which learned potentials quenched from the melt and DFT then relaxed. One cell's values scatter about the glass's. Springs kept the hot anions from pairing. So fast a quench leaves more disorder than a real glass has, and the composition may really crystallise or unmix. VASP then calculated the cells in r²SCAN+rVV10 at one k-point, without spin. A cell counts as relaxed if no force is over 0.15 eV/Å. A learned potential proposes how the ions follow a strain or a field, and directions in which it slides are pinned. That can leave one cell's modulus a fifth too high. The moduli are Voigt's averages, an upper bound. Neighbours are counted within 1.32 times the cation's usual distance to its three nearest anions, and their means are over the cations. The mean bond length averages each kind of bond's median. The formation energy is from the elements' crystals and molecules, whose runs had their own cutoff and k-meshes, with no correction. The electrons' responses are plain r²SCAN's. The spectrum is of independent electrons on a finer mesh, with the empty bands raised by HSE06's shift. Tauc's line is fitted where α is 30,000 to 200,000 per cm, and no gap is given where it ends well below the cells' lowest transitions. The index is at 633 nm, from ε∞ in a finite field, with that spectrum's dispersion.", "check_against_measurements": {"summary": "Against measurements on dense films and bulk glasses of oxides and oxynitrides, this method's mean error, and its root-mean-square error in a change, were: density 1% low and 5% (45 cases); Young's modulus 18% low and 21% (29 cases); index 1% high and 3% (34 cases); dielectric constant κ 3% low and 37% (76 cases); Tauc gap 13% low and 23% (31 cases, and 1 with no value). Over amorphous materials of all sorts, they were 1% high and 2% for 50 bond lengths, and 1% high and 13% for 53 coordination numbers. No formation energy or thermal conductivity was compared.", "properties": {"density": {"bar": "met", "least_change_taken_as_resolved": "12%"}, "Young's modulus": {"bar": "missed, with an error in a change of 21% (23% among films), against a bar of 11% and 64% for predicting no change", "least_change_taken_as_resolved": "26%"}, "refractive index": {"bar": "missed, with an error in a change of 4.1% among films, against a bar of 3.5% and 19% for predicting no change", "least_change_taken_as_resolved": "7%"}, "dielectric constant κ": {"bar": "missed, with an error in a change of 37% (45% among films), against a bar of 15% and 90% for predicting no change", "least_change_taken_as_resolved": "57%"}, "Tauc gap": {"bar": "missed, with an error in a change of 23%, against a bar of 9% and 39% for predicting no change", "least_change_taken_as_resolved": "26%"}, "mean bond length": {"bar": "missed, with an error in a change of 2.7% among films, against a bar of 2% and 22% for predicting no change", "least_change_taken_as_resolved": "4%"}, "mean coordination number": {"bar": "missed, with an error in a change of 13% (15% among films), against a bar of 10% and 69% for predicting no change", "least_change_taken_as_resolved": "17%"}}}, "atoms_in_the_cell": {"Al": 14, "Ba": 16, "O": 59, "Si": 11}, "density_g_per_cm3": 3.956, "youngs_modulus_gpa": 56.327, "mean_coordination": 5.366, "mean_bond_length_angstrom": 2.307, "formation_energy_ev_per_atom": -3.221, "static_dielectric_constant": 9.092, "refractive_index": 1.667, "tauc_gap_ev": 5.732, "bulk_modulus_gpa": 48.119, "shear_modulus_gpa": 21.583, "electronic_dielectric_constant": 2.729, "hse06_gap_between_levels_at_gamma_ev": 5.084, "failures": [], "structure_from_the_learned_potential": {"cubic_cell_side_angstrom": 11.734, "positions_angstrom": {"Al": [[2.318, 3.176, 4.068], [0.096, 3.107, 10.543], [3.899, 9.735, 11.457], [5.091, 7.082, 7.675], [10.23, 7.374, 4.798], [9.25, 10.26, 11.079], [10.616, 1.08, 0.346], [8.394, 5.805, 11.047], [7.63, 0.407, 9.371], [0.16, 3.251, 1.895], [3.901, 1.14, 4.375], [8.392, 4.302, 5.731], [8.274, 6.24, 2.9], [6.486, 5.32, 1.313]], "Ba": [[2.49, 7.981, 5.261], [6.059, 3.588, 8.379], [2.41, 7.532, 9.456], [11.143, 6.657, 1.142], [4.276, 10.936, 7.961], [8.875, 10.304, 2.823], [1.173, 11.099, 2.826], [4.771, 1.714, 1.178], [5.456, 4.693, 4.358], [0.487, 10.979, 9.54], [8.42, 2.601, 2.491], [8.422, 10.33, 6.811], [5.318, 8.732, 2.415], [11.347, 5.207, 7.78], [0.468, 1.333, 6.336], [2.886, 4.668, 0.342]], "O": [[1.87, 7.018, 0.399], [10.275, 11.118, 0.504], [11.674, 7.558, 8.932], [7.74, 9.992, 0.235], [3.752, 2.705, 10.213], [4.605, 5.635, 6.758], [6.902, 10.681, 4.431], [1.411, 10.432, 5.35], [8.25, 5.014, 4.111], [8.643, 5.449, 7.103], [6.934, 3.482, 6.037], [7.977, 4.232, 10.444], [7.117, 0.377, 1.678], [8.165, 2.068, 9.099], [9.27, 2.17, 11.612], [0.876, 8.421, 2.449], [6.748, 7.417, 7.302], [3.279, 7.217, 2.686], [6.699, 11.525, 8.076], [10.387, 3.423, 9.579], [11.416, 8.482, 5.401], [5.034, 6.336, 9.312], [10.784, 4.256, 2.889], [3.313, 3.535, 7.71], [10.676, 10.898, 4.515], [7.229, 7.039, 10.698], [2.876, 10.131, 10.139], [9.936, 3.454, 5.452], [4.808, 8.251, 11.107], [9.945, 6.295, 10.446], [5.159, 10.748, 0.443], [1.833, 3.411, 2.369], [4.815, 0.339, 5.651], [11.152, 1.654, 1.921], [8.344, 5.584, 1.122], [2.953, 9.382, 1.183], [0.17, 4.026, 0.306], [10.183, 8.841, 10.702], [2.012, 5.877, 7.265], [4.602, 9.45, 4.808], [11.145, 10.654, 7.096], [11.022, 5.822, 5.033], [9.061, 11.144, 9.607], [2.182, 1.398, 4.535], [4.497, 11.597, 3.269], [9.489, 7.47, 3.162], [2.981, 4.425, 5.206], [6.233, 3.714, 1.821], [6.562, 6.532, 2.617], [3.937, 8.347, 7.592], [4.116, 2.673, 3.597], [1.394, 3.677, 9.506], [0.649, 3.495, 4.829], [0.139, 1.396, 10.907], [9.097, 7.765, 8.4], [2.106, 1.295, 8.435], [8.833, 7.731, 5.806], [6.681, 0.538, 10.831], [5.312, 5.771, 0.115]], "Si": [[5.306, 10.877, 4.595], [11.584, 10.091, 5.63], [8.952, 2.943, 10.198], [6.719, 11.267, 0.353], [2.659, 2.701, 9.024], [3.141, 4.875, 6.75], [11.02, 4.278, 4.515], [5.624, 6.92, 10.71], [8.286, 7.033, 7.162], [10.229, 7.674, 9.591], [2.238, 7.969, 1.694]]}}, "structure_relaxed_by_dft": {"cubic_cell_side_angstrom": 11.712, "positions_angstrom": {"Al": [[2.317, 3.178, 4.063], [0.106, 3.098, 10.53], [3.893, 9.722, 11.436], [5.076, 7.077, 7.65], [10.216, 7.375, 4.781], [9.217, 10.229, 11.067], [10.602, 1.069, 0.364], [8.393, 5.778, 11.006], [7.591, 0.39, 9.353], [0.159, 3.249, 1.895], [3.906, 1.153, 4.386], [8.366, 4.287, 5.713], [8.271, 6.234, 2.882], [6.473, 5.314, 1.3]], "Ba": [[2.462, 7.926, 5.24], [6.052, 3.593, 8.36], [2.401, 7.511, 9.44], [11.136, 6.643, 1.129], [4.187, 10.905, 7.913], [8.888, 10.301, 2.832], [1.254, 11.074, 2.867], [4.743, 1.72, 1.168], [5.44, 4.714, 4.335], [0.453, 10.946, 9.522], [8.397, 2.611, 2.48], [8.365, 10.31, 6.794], [5.339, 8.733, 2.408], [11.322, 5.194, 7.774], [0.407, 1.361, 6.317], [2.891, 4.66, 0.332]], "O": [[1.878, 7.001, 0.402], [10.251, 11.088, 0.504], [11.653, 7.574, 8.893], [7.714, 9.971, 0.259], [3.774, 2.692, 10.181], [4.602, 5.624, 6.743], [6.882, 10.632, 4.408], [1.439, 10.416, 5.418], [8.245, 5.014, 4.098], [8.597, 5.432, 7.091], [6.91, 3.454, 5.998], [7.967, 4.205, 10.409], [7.097, 0.38, 1.708], [8.159, 2.036, 9.055], [9.257, 2.147, 11.583], [0.909, 8.385, 2.487], [6.726, 7.431, 7.28], [3.316, 7.171, 2.681], [6.63, 11.471, 8.085], [10.384, 3.389, 9.548], [11.389, 8.489, 5.388], [5.022, 6.334, 9.285], [10.764, 4.264, 2.877], [3.314, 3.515, 7.685], [10.716, 10.92, 4.496], [7.234, 7.017, 10.652], [2.842, 10.096, 10.128], [9.92, 3.455, 5.447], [4.824, 8.258, 11.077], [9.946, 6.261, 10.397], [5.137, 10.751, 0.449], [1.834, 3.403, 2.36], [4.835, 0.343, 5.645], [11.119, 1.657, 1.937], [8.332, 5.573, 1.103], [2.972, 9.351, 1.196], [0.167, 4.029, 0.307], [10.154, 8.808, 10.701], [2.003, 5.855, 7.268], [4.566, 9.426, 4.799], [11.085, 10.655, 7.093], [11.006, 5.828, 5.029], [9.022, 11.102, 9.588], [2.184, 1.408, 4.556], [4.463, 11.576, 3.27], [9.484, 7.468, 3.142], [2.973, 4.432, 5.189], [6.205, 3.711, 1.807], [6.559, 6.523, 2.603], [3.906, 8.327, 7.565], [4.114, 2.68, 3.597], [1.412, 3.674, 9.505], [0.65, 3.503, 4.816], [0.16, 1.393, 10.92], [9.071, 7.758, 8.383], [2.086, 1.286, 8.422], [8.814, 7.712, 5.783], [6.692, 0.562, 10.838], [5.303, 5.776, 0.106]], "Si": [[5.286, 10.848, 4.587], [11.574, 10.092, 5.641], [8.942, 2.912, 10.163], [6.703, 11.258, 0.374], [2.662, 2.688, 9.004], [3.136, 4.862, 6.738], [10.998, 4.286, 4.505], [5.626, 6.919, 10.678], [8.263, 7.023, 7.143], [10.21, 7.661, 9.566], [2.262, 7.935, 1.706]]}}, "run_times": ["melt and quench on the learned potential PET-MAD-S 1.6 (with VASP's single points, to correct its pressure), 6 runs (95 to 100 atoms): 5,259 to 7,315 s each on 4 vCPUs (AMD EPYC).", "r²SCAN+rVV10 relaxation in VASP, 6 runs (95 to 100 atoms): 296 to 1,931 s each on 16 vCPUs (AMD EPYC).", "r²SCAN response to a field in VASP, 4 runs (95 to 100 atoms): 1,229 to 2,161 s each on 16 vCPUs (AMD EPYC).", "r²SCAN+rVV10 force constants in VASP, 4 runs (95 to 100 atoms): 548 to 1,442 s each on 16 vCPUs (AMD EPYC).", "r²SCAN+rVV10 elastic constants in VASP, 6 runs (95 to 100 atoms): 780 to 2,576 s each on 16 vCPUs (AMD EPYC, Intel Xeon).", "HSE06 levels in VASP, 4 runs (95 to 100 atoms): 224 to 350 s each on 16 vCPUs (AMD EPYC, Intel Xeon).", "r²SCAN optical spectrum in VASP, 4 runs (95 to 100 atoms): 326 to 1,213 s each on 16 vCPUs (AMD EPYC, Intel Xeon)."]}